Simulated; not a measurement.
{"formula": "La8Bi4SbTe3", "space_group": "R-3m", "property": "plasma frequency and Fermi velocity", "method": {"name": "r²SCAN+rVV10", "program": "The DFT code and BoltzTraP2 26.3.1", "known_error": "In our tests on 28 metals, its plasma frequencies missed the measured ones by 13% in the median and were mostly too high, most of all in the magnets Fe and FeSn, at 1.7 and 2.6 times the measured."}, "notes": ["BoltzTraP2 interpolated the bands from 288 irreducible k-points. The sums over the Fermi surface are at 300 K, without spin–orbit coupling. The plasma frequency is Drude's, unscreened. All electrons are taken to have one mean free path λ, which isn't calculated. Correlations that make electrons heavier are left out."], "structure": {"cell": {"a": 9.277, "c": 22.65}, "sites": [["La", "6c", 0, 0, 0.251], ["La", "18h", 0.1649, 0.8351, 0.5833], ["Bi", "3a", 0, 0, 0], ["Bi", "9e", 0.5, 0, 0], ["Sb", "3b", 0, 0, 0.5], ["Te", "9d", 0.5, 0, 0.5]], "relaxed_in": "r²SCAN+rVV10", "starting_structure": "a calculated one from the Alexandria database"}, "values": {"plasma_frequency_eV": 3.49, "rms_fermi_velocity_1e5_m_per_s": 6.53, "resistivity_times_mean_free_path_1e-16_ohm_m2": 26.8, "lowest_plasma_frequency_eV": 3.47, "highest_plasma_frequency_eV": 3.53, "resistivity_times_mean_free_path_along_best_axis_1e-16_ohm_m2": 26.6, "resistivity_times_mean_free_path_along_worst_axis_1e-16_ohm_m2": 27.0}, "ground_state": {"method": "r²SCAN+rVV10", "program": "dft", "energy_above_hull_meV_per_atom": 4, "magnetic_order": "none"}, "notes_on_the_results": {"notes": ["The plasma frequency is 3.47 eV in the ab plane and 3.53 along c, with a root mean square of 3.49. On their own k-mesh, these sums have 0.39 states per eV and atom at the Fermi level.", "The resistivity times λ is 27.0 × 10⁻¹⁶ Ω m² in the ab plane and 26.6 along c, with a harmonic mean of 26.8."]}, "run_times": {"this_property": ["r²SCAN+rVV10 single point with band energies, 7 runs (16 atoms, 108 k-points): from 14 s (bands at 19 k-points) to 80 s (bands at 320 k-points) on 16 vCPUs (AMD EPYC), summing to 6.3 min.", "BoltzTraP2, band interpolation and Boltzmann transport, 4 runs (16 atoms, 6 bands): from 2 s (19 irreducible k-points) to 3 s (288 irreducible k-points) on 4 vCPUs (Intel Xeon), summing to 9 s.", "Together these used 1.7 vCPU-hours."]}}